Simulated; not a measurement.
{"formula": "Sr2Cu4Sb3As", "space_group": "P-4m2", "property": "plasma frequency and Fermi velocity", "method": {"name": "r²SCAN", "program": "The DFT code and BoltzTraP2 26.3.1", "known_error": "In our tests on 28 metals, its plasma frequencies missed the measured ones by 13% in the median and were mostly too high, most of all in the magnets Fe and FeSn, at 1.7 and 2.6 times the measured."}, "notes": ["BoltzTraP2 interpolated the bands from 654 irreducible k-points. The sums over the Fermi surface are at 300 K, without spin–orbit coupling. The plasma frequency is Drude's, unscreened. All electrons are taken to have one mean free path λ, which isn't calculated. Correlations that make electrons heavier are left out."], "structure": {"cell": {"a": 4.498, "c": 10.612}, "sites": [["Sr", "2g", 0, 0.5, 0.2478], ["Cu", "1a", 0, 0, 0], ["Cu", "1b", 0.5, 0.5, 0], ["Cu", "2g", 0, 0.5, 0.6239], ["Sb", "1c", 0.5, 0.5, 0.5], ["Sb", "2g", 0, 0.5, 0.8674], ["As", "1d", 0, 0, 0.5]], "relaxed_in": "r²SCAN", "starting_structure": "a calculated one from the Alexandria database"}, "values": {"plasma_frequency_eV": 4.38, "rms_fermi_velocity_1e5_m_per_s": 6.98, "resistivity_times_mean_free_path_1e-16_ohm_m2": 19.5, "lowest_plasma_frequency_eV": 2.24, "highest_plasma_frequency_eV": 5.12, "resistivity_times_mean_free_path_along_best_axis_1e-16_ohm_m2": 14.6, "resistivity_times_mean_free_path_along_worst_axis_1e-16_ohm_m2": 62.4}, "ground_state": {"method": "r²SCAN", "program": "dft", "energy_above_hull_meV_per_atom": 16, "magnetic_order": "none"}, "notes_on_the_results": {"notes": ["The plasma frequency is 5.12 eV in the ab plane and 2.24 along c, with a root mean square of 4.38. On their own k-mesh, these sums have 0.32 states per eV and atom at the Fermi level.", "The resistivity times λ is 14.6 × 10⁻¹⁶ Ω m² in the ab plane and 62.4 along c, with a harmonic mean of 19.5."]}, "run_times": {"this_property": ["r²SCAN single point with band energies (10 atoms, 216 k-points, bands at 50 k-points): 41 s on 4 vCPUs (AMD EPYC).", "r²SCAN single point with band energies, 6 runs (10 atoms, 216 k-points): from 16 s (bands at 105 k-points) to 41 s (bands at 320 k-points) on 16 vCPUs (AMD EPYC), summing to 3.3 min.", "BoltzTraP2, band interpolation and Boltzmann transport, 4 runs (10 atoms, 6 bands): from 7 s (50 irreducible k-points) to 9 s (654 irreducible k-points) on 4 vCPUs (AMD EPYC), summing to 33 s.", "Together these used 57 vCPU-minutes."]}}